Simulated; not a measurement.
{"formula": "Tl3MgHg2F9", "space_group": "P-3m1", "property": "effective masses", "method": {"name": "r²SCAN without spin–orbit coupling or phonons, as the bare bands' conductivity masses, averaged over each edge's carriers at 300 K", "program": "The DFT code and BoltzTraP2 26.3.1"}, "notes": ["A carrier's mass is the harmonic mean over directions.", "The distance to the next band is the least at one k-point, among the states within 0.1 eV of the edge.", "Spin–orbit coupling on its heavy atoms can change the masses markedly.", "The remaining notes are on the crystal's structure and ground state.", "Without spin–orbit coupling, the gap in r²SCAN of a halide of Tl or Pb is typically about 10% too narrow.", "With spin–orbit coupling a gap in r²SCAN is usually too narrow, so it needn't be nearer the real one than the gap without."], "caution": "Some of these results are doubtful; see the notes after them.", "values": {"electron_mass_mₑ": 2.2, "electron_masses_by_direction_mₑ": {"in the ab plane": 2.6, "along c": 1.8}, "electron_density_of_states_mass_mₑ": 2.7, "effective_density_of_conduction_states_at_300_K_per_cm3": 1.1e+20, "conduction_bottom_at": "A", "distance_to_the_next_conduction_band_eV": 0.67, "hole_mass_mₑ": 5.4, "hole_masses_by_direction_mₑ": {"in the ab plane": 4.2, "along c": 13}, "hole_density_of_states_mass_mₑ": 18, "effective_density_of_valence_states_at_300_K_per_cm3": 1.9e+21, "valence_top_at": "M", "distance_to_the_next_valence_band_eV": 0.0}, "structure": {"cell": {"a": 6.181, "c": 7.483}, "sites": [["Tl", "1a", 0, 0, 0], ["Tl", "2d", "1/3", "2/3", 0.3151], ["Mg", "1b", 0, 0, 0.5], ["Hg", "2d", "1/3", "2/3", 0.8072], ["F", "3e", 0.5, 0, 0], ["F", "6i", 0.1508, 0.8492, 0.6539]], "relaxed_in": "r²SCAN", "starting_structure": "a calculated one from the Alexandria database"}, "ground_state": {"method": "r²SCAN", "program": "dft", "energy_above_hull_meV_per_atom": 27, "magnetic_order": "none"}, "notes_on_the_results": {"notes": ["The valence band comes within 0.02 eV of its top at A too.", "HSE06 puts the conduction bottom at L, so the electrons' masses may differ from these.", "HSE06 puts the valence top at H, so the holes' masses may differ from these.", "With spin–orbit coupling the conduction bottom is at L, so the electrons' masses may differ from these."], "on_the_method": {"known_error": "We have no test on bands as narrow as its holes', whose masses depend strongly on the functional, and whose real carriers often hop as small polarons."}}, "run_times": {"this_property": ["r²SCAN single point with band energies, 3 runs (15 atoms, 36 k-points): from 8 s (bands at 11 k-points) to 12 s (bands at 38 k-points) on 4 vCPUs (Intel Xeon), summing to 29 s.", "r²SCAN single point with band energies, 4 runs (15 atoms, 36 k-points): from 12 s (bands at 251 k-points) to 22 s (bands at 320 k-points) on 16 vCPUs (Intel Xeon), summing to 71 s.", "BoltzTraP2, band interpolation and Boltzmann transport (15 atoms, 6 bands, 493 irreducible k-points): 15 s on 4 vCPUs (Intel Xeon).", "Together these used 22 vCPU-minutes."]}}